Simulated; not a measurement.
{"formula": "EuAl2Se4", "space_group": "Cccm", "property": "dielectric response", "method": {"name": "r²SCAN+rVV10 finite displacements for the vibrations and the Born charges, by forces and Berry phases, and HSE06 perturbation theory for the electronic permittivity, at 0 K, in its magnetic order", "program": "dft", "known_error": "In our tests of this method on magnetic insulators in which HSE06 gave a value, most of them with a U, the electronic permittivity was typically 5% from the measured one (12 crystals, whose mean errors reached 10%), and the static one typically 7% (15, many measured at room temperature, whose mean errors reached 21%)."}, "notes": ["The indices and the reflectance, at normal incidence, hold well below the gap and above the vibrations, and the polarisability is by Clausius and Mossotti's relation. A single permittivity is a mean over directions, and the single index and the reflectance follow from the mean electronic permittivity. The principal indices are listed lowest first, and the birefringence is their spread.", "Tensors have x along a and y in the plane of a and b, and a Born tensor is that of the atom at its site's listed position, with a row for each direction of the field. An element's sites are numbered in the structure's order.", "The listed frequencies are harmonic, at Γ and transverse, with each degenerate set given once. Stability away from Γ wasn't calculated.", "The remaining notes are on the crystal's structure and ground state.", "r²SCAN can make the volume of a compound of divalent Eu 5% too small.", "r²SCAN puts europium's filled 4f states too high, so the real gap may be much wider than r²SCAN's.", "r²SCAN+rVV10 can choose the wrong magnetic order, or give one to a crystal that really has none."], "caution": "Some of these results are doubtful; see the notes after them.", "values": {"static_permittivity": 8.9, "electronic_permittivity": 5.34, "ionic_permittivity": 3.56, "refractive_index": 2.31, "principal_refractive_indices": [2.267, 2.269, 2.394], "birefringence": 0.127, "reflectance_below_the_gap": 0.157, "electronic_polarisability_Å3_per_formula_unit": 25.6, "static_permittivity_tensor": [[9.83, 0, 0], [0, 8.68, 0], [0, 0, 8.2]], "electronic_permittivity_tensor": [[5.73, 0, 0], [0, 5.14, 0], [0, 0, 5.15]], "born_charges_e": [{"site": "Eu", "mean": 2.51, "tensor": [[1.93, 0, 0], [0, 2.78, 0], [0, 0, 2.81]]}, {"site": "Al", "mean": 2.45, "tensor": [[3.25, -0.3, 0], [0.01, 2.07, 0], [0, 0, 2.03]]}, {"site": "Se1", "mean": -1.85, "tensor": [[-2.11, -0.32, 0], [-0.34, -1.49, 0], [0, 0, -1.95]]}, {"site": "Se2", "mean": -1.85, "tensor": [[-2.1, 0.24, 0], [0.19, -1.97, 0], [0, 0, -1.49]]}], "infrared_active_frequencies_cm-1": [52, 65, 66, 86, 91, 131, 132, 136, 180, 187, 325, 325, 364, 373, 373], "permittivity_that_each_adds": [0.01, 0.01, 0.52, 0.64, 0.46, 0.04, 0.2, 0.27, 0.0, 0.02, 0.11, 0.58, 0.28, 0.2, 0.21], "other_optical_frequencies_cm-1": [43, 55, 82, 85, 90, 95, 106, 111, 119, 123, 124, 125, 134, 175, 178, 216, 217, 297, 297, 299, 301, 395, 427, 436], "highest_polar_longitudinal_frequency_cm-1": 413}, "structure": {"cell": {"a": 6.209, "b": 10.79, "c": 10.825}, "sites": [["Eu", "4a", 0, 0, 0.25], ["Al", "8l", 0.0012, 0.2595, 0], ["Se", "8k", 0.25, 0.25, 0.1692], ["Se", "8l", 0.236, 0.9187, 0]], "relaxed_in": "r²SCAN+rVV10", "starting_structure": "a calculated one from the Materials Project"}, "ground_state": {"method": "r²SCAN+rVV10", "program": "dft", "energy_above_hull_meV_per_atom": 0, "magnetic_order": "ferromagnetic", "kind_of_order_is_decided_in_this_method": false}, "notes_on_the_results": {"notes": ["Those differ slightly, which adds to the error of any difference between the runs, and can by itself fail a check.", "Perturbation theory here doesn't take r²SCAN with spin, so the electronic permittivity is HSE06's, on the same structure. The field's k-mesh was a little too coarse. So HSE06's response is corrected by half of the change that PBEsol+U shows from that mesh to a converged one, since HSE06's electronic permittivity changed by about that share in our tests. Uncorrected, the mean electronic permittivity is 5.27. In our tests HSE06's electronic permittivity was 5% below the measured one in MnO, but 20 and 51% above it in two compounds of Eu.", "Of the 3.56 that the ions add to the mean permittivity, 0.64 comes from the vibration at 86 cm⁻¹ (kinetic energy 65% Eu and 29% Se), 0.58 from that at 325 cm⁻¹ (83% Al and 17% Se) and 0.52 from that at 66 cm⁻¹ (66% Eu and 28% Se). The polar vibrations' mean frequency, weighted by what each adds and taken over inverse squares, is 108 cm⁻¹.", "The lowest optical vibration's kinetic energy is 84% Eu and 16% Se, and the highest one's 90% Al.", "Where the gap without exact exchange is narrow or closed, as it is here, HSE06's electronic permittivity can be far off.", "The structure's symmetry forbids piezoelectricity.", "For comparison, the crystal was relaxed again and calculated wholly in PBEsol, with a U of 8.8 eV on Eu, without dispersion forces. Its volume there is 1.1% smaller. Its gap on the k-mesh is then 2.83 eV. That gives a mean electronic permittivity of 6.10 and a static one of 10.0, with the lowest vibration at 40 cm⁻¹. That relaxation, and any run in PBEsol with phonons or Berry phases, count in this record's times, but not in its values.", "The remaining notes are on the crystal's structure and ground state.", "The magnetic order is undecided, since the lowest states are too close to rank with confidence.", "The gap depends on the order: in r²SCAN+rVV10 and on the same k-points, another state, with opposed spins and no net moment, has a gap that is 0.14 eV wider."]}, "run_times": {"this_property": ["r²SCAN+rVV10 finite-difference Γ-point phonons with their ground state (14 atoms, 75 k-points, spin-polarised): 4.7 min on 16 vCPUs (Intel Xeon).", "r²SCAN+rVV10 single point with Berry-phase polarisation, 14 runs (14 atoms, 144 k-points, spin-polarised): 14 to 85 s each on 16 vCPUs, summing to 9.4 min.", "HSE06 single point (14 atoms, 24 k-points, spin-polarised): 26 s on 16 vCPUs (AMD EPYC).", "HSE06 DFPT permittivity and Born charges with their ground state (14 atoms, 24 k-points, spin-polarised): 58 min on 32 vCPUs (Intel Xeon).", "PBEsol+U single point, 3 runs (14 atoms, spin-polarised): from 16 s (32 k-points) to 36 s (108 k-points) on 4 vCPUs, summing to 86 s.", "PBEsol+U single point with band energies, 5 runs (14 atoms, 108 k-points, spin-polarised): from 9 s (bands at 22 k-points) to 43 s (bands at 57 k-points) on 16 vCPUs, summing to 1.8 min.", "PBEsol+U single point with band energies (14 atoms, 108 k-points, bands at 7 k-points, spin-polarised): 31 s on 4 vCPUs (Intel Xeon).", "PBEsol+U DFPT permittivity and Born charges with their ground state (14 atoms, 24 k-points, spin-polarised): 1.7 min on 16 vCPUs (AMD EPYC).", "PBEsol+U DFPT permittivity and Born charges with their ground state (14 atoms, 48 k-points, further k-points of its own for the field's response, spin-polarised): 41 s on 16 vCPUs (AMD EPYC).", "PBEsol+U relaxation (14 atoms, 32 k-points, spin-polarised, 5 steps): 31 s on 4 vCPUs (AMD EPYC).", "PBEsol+U DFPT Γ-point phonons, permittivity and Born charges with their ground state (14 atoms, 48 k-points, further k-points of its own for the field's response, spin-polarised): 4.4 min on 16 vCPUs (Intel Xeon).", "Together these used 37 vCPU-hours."]}}